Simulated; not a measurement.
{"formula": "BaMgO2", "space_group": "Cmcm", "property": "spin–orbit splittings at the band edges", "method": {"name": "r²SCAN with spin–orbit coupling", "program": "dft", "known_error": "In our tests on 11 semiconductors with no atom heavier than tellurium, r²SCAN's split-off energies were typically 5% under the measured ones (in Carrier and Wei, arXiv:cond-mat/0403409), while its gaps are usually too narrow, and its spin splittings have had only one test against measurement (Sakano et al., arXiv:1205.3005)."}, "notes": ["The bands, and so the gap, were made self-consistent with spin–orbit coupling, with no atom moved.", "The crystal has an inversion, which with time reversal keeps every level twofold, so no band's spins are split.", "Coordinates of k are in the reciprocal axes of the conventional cell.", "The remaining notes are on the crystal's structure and ground state.", "The gap in r²SCAN is typically 20 to 30% too narrow, by our tests."], "caution": "The crystal's structure or ground state is in some doubt; see the notes after the results.", "structure": {"cell": {"a": 3.484, "b": 12.075, "c": 5.985}, "sites": [["Ba", "4c", 0, 0.3717, 0.25], ["Mg", "4c", 0, 0.1039, 0.25], ["O", "4a", 0, 0, 0], ["O", "4c", 0, 0.6887, 0.25]], "relaxed_in": "r²SCAN", "starting_structure": "a calculated one from the Open Quantum Materials Database"}, "values": {"r²SCAN_gap_without_the_coupling_eV": 3.74, "r²SCAN_gap_with_the_coupling_eV": 3.73, "valence_top_at": "near k = (0.3, 0.99, 0)", "conduction_bottom_at": "zone-boundary point k = (0, 1, 0)", "valence_spin_splitting_meV": 0, "valence_spin_splitting_coefficient_α_eV_Å": 0, "conduction_spin_splitting_meV": 0, "conduction_spin_splitting_coefficient_α_eV_Å": 0}, "ground_state": {"method": "r²SCAN", "program": "dft", "energy_above_hull_meV_per_atom": 72, "magnetic_order": "none"}, "notes_on_the_results": {"notes": ["Without the coupling, neither edge is a threefold level that lies clear of the other bands, so no split-off energy is given.", "The remaining notes are on the crystal's structure and ground state.", "The crystal's relaxation began in space group Pnma with 16 atoms in the primitive cell, and ended within 0.03 Å of the higher symmetry of space group Cmcm.", "Another structure of this formula, one from the Materials Project in space group P3_121, lies 17 meV per atom below the crystal."]}, "run_times": {"this_property": ["r²SCAN+SOC single point with band energies (8 atoms, 80 k-points, with a search for the band edges over many further k-points): 11 s on 16 vCPUs (AMD EPYC)."]}}